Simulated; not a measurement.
{"formula": "Fr2VI6", "space_group": "R-3m", "property": "electric field gradients and quadrupole couplings", "method": {"name": "r²SCAN+U+rVV10 (U = 1 eV on V)", "program": "dft", "known_error": "In our tests on 74 crystals, none a known magnet or with a U, 83 quadrupole couplings lay typically 10% from the measured ones, but small ones can be far off, and in four salts with nearly degenerate d orbitals Fe's Mössbauer splittings were mostly 1.6 to 3 times too large."}, "notes": ["The gradients are for atoms at rest. Vzz is the tensor's principal value of largest size. A coupling is the size of eQVzz/h, for the isotope's tabulated quadrupole moment Q (Stone, IAEA, INDC(NDS)-0833, 2021).", "Spin–orbit coupling is left out, which can move the gradients at and beside I. In our tests it moved some heavy elements' by next to nothing, and Bi's in Bi₂Se₃ by over half.", "We haven't compared a gradient at Fr with measurement, so the known error doesn't cover it.", "The gradients are those of the magnetic state, whose order, uneven filling of the orbitals or slight distortion can give a site a gradient or an asymmetry that the structure's symmetry forbids. Where it makes a site's atoms differ, the largest is given. An NQR line leaves out the hyperfine field of that order, which would split it.", "The remaining notes are on the crystal's structure and ground state.", "Nearly all the compounds of Fr from which the hull is built are copies of like elements' compounds, so a missing competing phase is likelier than usual.", "r²SCAN+U+rVV10 can choose the wrong magnetic order, or give one to a crystal that really has none.", "With a U, an order of the d orbitals can distort a crystal far more than it really does."], "caution": "Some of these results are doubtful; see the notes after them.", "structure": {"cell": {"a": 8.103, "c": 19.728}, "sites": [["Fr", "6c", 0, 0, 0.2494], ["V", "3a", 0, 0, 0], ["I", "18h", 0.162, 0.838, 0.0806]], "relaxed_in": "r²SCAN+U+rVV10 (U = 1 eV on V)", "starting_structure": "a guess, made by putting other elements into another crystal's structure, with its cell estimated from like compounds, by learned potentials and a fit to DFT's volumes"}, "values": {"sites": {"Fr": {"Vzz_1e21_V_per_m2": 0.67, "asymmetry": 0.0}, "V": {"Vzz_1e21_V_per_m2": 7.0, "asymmetry": 0.0, "isotope": "51V", "quadrupole_coupling_size_MHz": 8.8, "highest_NQR_line_MHz": 1.89}, "I": {"Vzz_1e21_V_per_m2": 19.1, "asymmetry": 0.15, "Vzz_axis": "towards a neighbouring V", "isotope": "127I", "quadrupole_coupling_size_MHz": 318, "highest_NQR_line_MHz": 95.0}}}, "ground_state": {"method": "r²SCAN+U+rVV10", "program": "dft", "energy_above_hull_meV_per_atom": 54, "magnetic_order": "ferromagnetic", "kind_of_order_is_decided_in_this_method": false}, "notes_on_the_results": {"notes": ["Among the atoms of I, Vzz lies along 3 different directions.", "By Löwdin's projections, I's p orbital along the axis of Vzz holds 1.70 electrons, and the two across it 1.86 each on average. These counts move charge from anions to cations, so they compare only between sites with like neighbours, and to about 0.03 electron. In our tests an imbalance of under 0.2 electron followed the gradient poorly.", "At Fr and V, a coarser mesh of k-points may change the gradient by up to a quarter, or by 0.04 × 10²¹ V/m² where it is small.", "The remaining notes are on the crystal's structure and ground state.", "The crystal's structure is within 0.1 Å of space group Fm-3m.", "The crystal's relaxation began in space group Fm-3m with 9 atoms in the primitive cell, and didn't keep that symmetry.", "The magnetic order is undecided, since the lowest states are too close to rank with confidence.", "The electrons with a U may settle in several states, and this is the lowest that a search found in this cell.", "The crystal comes out as a metal with its U, which suits insulators: a U favours moments, and an order of charges or orbitals that would open a gap can be missed.", "Spin–orbit coupling takes the ground state's density of states at the Fermi level from 1.20 to 0.90 per eV per atom. So large a change may come from a sharp peak, and is then unreliable."]}, "run_times": {"this_property": ["r²SCAN+U+rVV10 single point with electric field gradients, 2 runs (9 atoms, spin-polarised): 94 s (8×8×8 k-mesh) and 2.3 min (10×10×10 k-mesh) on 16 vCPUs (Intel Xeon).", "r²SCAN+U+rVV10 single point (9 atoms, 6×6×6 k-mesh, spin-polarised): 75 s on 16 vCPUs (Intel Xeon).", "Together these used 82 vCPU-minutes."]}}